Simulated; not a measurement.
{"formula": "MnNiGe", "space_group": "P6_3/mmc", "property": "surface energy and work function", "of": {"face": "(1 0 -1 2)", "termination": "NiGe, with 2 Mn at 0.37 Å beneath it as cut"}, "method": {"name": "r²SCAN on a slab", "program": "dft"}, "notes": ["The cut breaks 16.6 Mn–Ge (2.71 to 2.73 Å), 16.6 Mn–Ni (2.70 to 2.75 Å), 16.6 Ni–Ge (2.34 to 2.74 Å) and 5.5 Mn–Mn (2.74 Å) bonds per nm², for the two new faces together.", "The slab is bare and stoichiometric. A learned potential (PET-OMat) chose its cut and starting positions, from which r²SCAN relaxed it.", "The remaining notes are on the crystal's structure and ground state.", "A non-collinear magnetic order, of which none was calculated, may be lower.", "r²SCAN can give a metal moments that are too large, or that the real one lacks, and can choose the wrong order.", "r²SCAN's large moments on Mn made several metals' volumes over 5% too large in our tests."], "caution": "Some of these results are doubtful; see the notes after them.", "values": {"surface_energy_J_per_m2": null, "work_function_eV": null}, "structure": {"cell": {"a": 4.066, "c": 5.476}, "sites": [["Mn", "2a", 0, 0, 0], ["Ni", "2c", "1/3", "2/3", 0.25], ["Ge", "2d", "1/3", "2/3", 0.75]], "relaxed_in": "r²SCAN", "starting_structure": "a calculated one from the Materials Project", "slab": {"atoms": 36, "thickness_A": 13.0, "surface_cell": {"a": 4.04, "b": 8.96, "gamma": 90.0}}}, "ground_state": {"method": "r²SCAN", "program": "dft", "energy_above_hull_meV_per_atom": 39, "magnetic_order": "antiferromagnetic"}, "notes_on_the_results": {"notes": ["More than 3.5 Å below the face, neighbouring atoms move 0.5 Å against each other as the slab relaxes, so it may no longer be a piece of this crystal. So its figures are unreliable, and none is given as a value.", "The remaining notes are on the crystal's structure and ground state.", "The crystal lies 39 meV per atom above another structure of this formula, one from our own calculations in space group P-62m.", "In its magnetic order, a distortion strains the crystal by up to 0.6% and shifts atoms by up to 0.02 Å, which is averaged out in the structure that is given."], "on_the_method": {"known_error": "None applies, since it gives no value."}}, "run_times": {"this_property": ["The learned potential PET-OMat, first guess at the structure, which DFT may not use (12 atoms): 11 s on 4 vCPUs (AMD EPYC).", "The learned potential PET-OMat, screening and relaxations of candidate slabs, 3 runs (at most 96 atoms): from 51 s (1 face) to 3.3 min (13 faces) on 16 vCPUs (AMD EPYC), summing to 5.2 min.", "r²SCAN relaxation in a fixed cell, 5 runs (spin-polarised, cell with vacuum): from 35 s (24 atoms, 63 k-points, 4 steps) to 3.1 min (36 atoms, 45 k-points, 7 steps) on 16 vCPUs (AMD EPYC), summing to 8.4 min.", "r²SCAN single point, 9 runs (spin-polarised): from 31 s (12 atoms, 1,344 k-points) to 2.3 min (36 atoms, 98 k-points, cell with vacuum) on 16 vCPUs (AMD EPYC), summing to 11 min.", "Together these used 6.6 vCPU-hours.", "These runs were for 5 cuts of its faces together."]}}